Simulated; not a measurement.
{"formula": "Sr3CaO4", "space_group": "Pm-3m", "property": "dielectric response", "method": {"name": "r²SCAN perturbation theory, at 0 K", "program": "dft", "known_error": "In our tests against measurements, in r²SCAN, electronic permittivities of main-group and closed-shell compounds were typically 4% too high (65 crystals), and static ones from 20 to 40 were 16% off (20, mostly measured at room temperature)."}, "notes": ["The indices and the reflectance, at normal incidence, hold well below the gap and above the vibrations, and the polarisability is by Clausius and Mossotti's relation.", "Tensors have x along a and y in the plane of a and b, and a Born tensor is that of the atom at its site's listed position, with a row for each direction of the field. An element's sites are numbered in the structure's order.", "The listed frequencies are harmonic, at Γ and transverse, with each degenerate set given once. Stability away from Γ wasn't calculated.", "The remaining notes are on the crystal's structure and ground state.", "The gap in r²SCAN is typically 20 to 30% too narrow, by our tests."], "caution": "The crystal's structure or ground state is in some doubt; see the notes after the results.", "structure": {"cell": {"a": 5.082}, "sites": [["Sr", "3c", 0, 0.5, 0.5], ["Ca", "1a", 0, 0, 0], ["O", "1b", 0.5, 0.5, 0.5], ["O", "3d", 0.5, 0, 0]], "relaxed_in": "r²SCAN", "starting_structure": "a calculated one from the Materials Project"}, "values": {"static_permittivity": 39.4, "electronic_permittivity": 3.53, "ionic_permittivity": 35.9, "refractive_index": 1.88, "principal_refractive_indices": [1.878, 1.878, 1.878], "birefringence": 0.0, "reflectance_below_the_gap": 0.093, "electronic_polarisability_Å3_per_formula_unit": 14.3, "static_permittivity_tensor": [[39.4, 0, 0], [0, 39.4, 0], [0, 0, 39.4]], "electronic_permittivity_tensor": [[3.53, 0, 0], [0, 3.53, 0], [0, 0, 3.53]], "born_charges_e": [{"site": "Sr", "mean": 2.41, "tensor": [[2.45, 0, 0], [0, 2.39, 0], [0, 0, 2.39]]}, {"site": "Ca", "mean": 2.35}, {"site": "O1", "mean": -2.42}, {"site": "O2", "mean": -2.39, "tensor": [[-2.32, 0, 0], [0, -2.42, 0], [0, 0, -2.42]]}], "infrared_active_frequencies_cm-1": [87, 150, 227, 263, 348], "permittivity_that_each_adds": [29.0, 0.42, 1.85, 4.2, 0.42], "other_optical_frequencies_cm-1": [127, 290], "highest_polar_longitudinal_frequency_cm-1": 494}, "ground_state": {"method": "r²SCAN", "program": "dft", "energy_above_hull_meV_per_atom": 37, "magnetic_order": "none"}, "notes_on_the_results": {"notes": ["Of the 35.9 that the ions add to the mean permittivity, 29.0 comes from the vibration at 87 cm⁻¹ (kinetic energy 64% O and 36% Ca) and 4.20 from that at 263 cm⁻¹ (89% O). The polar vibrations' mean frequency, weighted by what each adds and taken over inverse squares, is 95 cm⁻¹.", "The lowest optical vibration's kinetic energy is 64% O and 36% Ca, and the highest one's 92% O.", "The structure's symmetry forbids piezoelectricity.", "The remaining notes are on the crystal's structure and ground state.", "Another structure of this formula, one from Alexandria in space group Cmmm, lies 11 meV per atom below the crystal."]}, "run_times": {"this_property": ["r²SCAN DFPT Γ-point phonons, permittivity and Born charges with their ground state (8 atoms, 5×5×5 k-mesh, further k-points of its own for the field's response): 19 s on 4 vCPUs (AMD EPYC 9R45)."]}}